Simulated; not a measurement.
{"formula": "Pd6GaSn2", "space_group": "P-62m", "property": "orbital make-up of the electronic states", "method": {"name": "r²SCAN, with Löwdin's projections of the states", "program": "our DFT code", "known_error": "In our tests on 61 crystals, our DFT code and VASP agreed within 0.05 eV on a centre and 1 point on a share nine times in ten, but another choice of orbitals often changes a share by 10 to 60% of itself, and typically moves a centre by 0.1 eV, or by 0.3 for an early metal's d and 0.7 for a metal's p."}, "notes": ["Our DFT code projects the states on free atoms' orbitals, made orthogonal by Löwdin's method, and our own script averages over energy, so counts and shares are approximate.", "A shell's centre is the mean energy of the middle 80% of its filled states, over all its element's atoms, and its marks are the means around their 10% and 90% points. Its count includes its share of the bonds, so a formally empty shell has one too.", "Energies are from the Fermi level, and states are counted down to −12 eV, or −17 for Ga 4s, Ga 4p, Sn 5s and Sn 5p. A shell may have gaps between its marks, so its centre is a mean and needn't be a level. Weight in a distant band can pull a mark far out, and the centre too.", "Densities of states are of both spins, and are converged to about 5%, except beside narrow peaks and in dips. Those at the Fermi level are averaged over about 0.1 eV, so beside a steep edge they take in its tail.", "The rest of the states lies in shells that aren't named, such as most elements' outer s, or in no orbital, as between the atoms. Most metals' empty p shells aren't projected on, so their neighbours' counts and shares take in part of that weight.", "These states are calculated without spin–orbit coupling, which would split Sn 5p."], "values": {"filled_shells": {"Pd 4d": {"electrons_per_atom": 9.4, "centre_eV": -2.9, "lower_mark_eV": -4.7, "upper_mark_eV": -1.4}, "Ga 4s": {"electrons_per_atom": 1.2, "centre_eV": -6.98, "lower_mark_eV": -8.4, "upper_mark_eV": -1.2}, "Ga 4p": {"electrons_per_atom": 2.1, "centre_eV": -3.68, "lower_mark_eV": -6.0, "upper_mark_eV": -0.6}, "Sn 5s": {"electrons_per_atom": 1.3, "centre_eV": -8.02, "lower_mark_eV": -9.7, "upper_mark_eV": -2.1}, "Sn 5p": {"electrons_per_atom": 2.6, "centre_eV": -3.74, "lower_mark_eV": -6.0, "upper_mark_eV": -0.6}}, "states_at_the_fermi_level_per_eV_per_atom": 0.33, "mean_states_per_eV_per_atom_in_ranges_from_the_fermi_level": {"−1.5 to 0 eV": 0.65, "−0.3 to 0 eV": 0.37, "0 to 0.3 eV": 0.29, "0 to 1.5 eV": 0.2}, "shares_at_the_fermi_level_percent": {"Pd 4d": 42, "Sn 5p": 26, "Ga 4p": 11, "Sn 5s": 6, "Ga 4s": 4, "the rest": 11}, "states_at_the_fermi_level_per_eV_per_atom_of_its_element": {"Pd 4d": 0.21, "Ga 4s": 0.12, "Ga 4p": 0.31, "Sn 5s": 0.086, "Sn 5p": 0.39}}, "structure": {"cell": {"a": 7.086, "c": 3.378}, "sites": [["Pd", "3f", 0.3823, 0, 0], ["Pd", "3g", 0.7394, 0, 0.5], ["Ga", "1a", 0, 0, 0], ["Sn", "2d", "1/3", "2/3", 0.5]], "relaxed_in": "r²SCAN", "starting_structure": "a calculated one from the Alexandria database"}, "ground_state": {"method": "r²SCAN", "program": "our DFT code", "energy_above_hull_meV_per_atom": 1, "magnetic_order": "none"}, "notes_on_the_results": {"notes": ["Within 1.5 eV of the Fermi level the density of states, per eV and atom and averaged over about 0.1 eV, is highest (1.76) at −1.45 eV. Within 1.5 eV of the Fermi level it is lowest (0.13) at +1.00 eV."]}, "run_times": {"this_property": ["Our DFT code, r²SCAN single point with density of states (9 atoms, 396 k-points, 2,299-point k-mesh for the density of states): 24 s on 16 vCPUs (AMD EPYC)."]}}